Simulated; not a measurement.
{"formula": "Rb4B9S9", "space_group": "P-1", "property": "band gap", "method": {"name": "HSE06, without phonons or spin–orbit coupling, but for the values that name the coupling", "program": "dft"}, "notes": ["Coordinates of k are in the reciprocal axes of the conventional cell."], "values": {"band_gap_eV": 4.06, "gap_type": "indirect", "valence_top_at": "zone-boundary point k = (0.5, 0, −0.5)", "conduction_bottom_at": "zone-boundary point k = (−0.5, 0.5, 0.5)", "least_direct_gap_eV": 4.1, "least_direct_gap_at": "zone-boundary point k = (−0.5, 0.5, 0.5)", "band_gap_with_spin_orbit_eV": 4.06}, "structure": {"cell": {"a": 10.089, "b": 10.194, "c": 10.687, "alpha": 91.57, "beta": 104.69, "gamma": 109.38}, "sites": [["Rb", "2i", 0.1144, 0.376, 0.1305], ["Rb", "2i", 0.1446, 0.007, 0.3728], ["Rb", "2i", 0.253, 0.6226, 0.4716], ["Rb", "2i", 0.3188, 0.3808, 0.7529], ["B", "2i", 0.135, 0.8179, 0.6862], ["B", "2i", 0.1675, 0.763, 0.1444], ["B", "2i", 0.3315, 0.9667, 0.0179], ["B", "2i", 0.368, 0.8558, 0.9122], ["B", "2i", 0.373, 0.0245, 0.8721], ["B", "2i", 0.4253, 0.2609, 0.2532], ["B", "2i", 0.438, 0.8636, 0.0839], ["B", "2i", 0.4503, 0.1416, 0.0211], ["B", "2i", 0.4902, 0.041, 0.1489], ["S", "2i", 0.0171, 0.2604, 0.4508], ["S", "2i", 0.0231, 0.6593, 0.2033], ["S", "2i", 0.1514, 0.9105, 0.0534], ["S", "2i", 0.2152, 0.7121, 0.7982], ["S", "2i", 0.2209, 0.0121, 0.7246], ["S", "2i", 0.3394, 0.7246, 0.1707], ["S", "2i", 0.4038, 0.3754, 0.3661], ["S", "2i", 0.4057, 0.2915, 0.0794], ["S", "2i", 0.4738, 0.1076, 0.3053]], "relaxed_in": "r²SCAN", "starting_structure": "a measured one from the Crystallography Open Database"}, "ground_state": {"method": "r²SCAN", "program": "dft", "energy_above_hull_meV_per_atom": 0, "band_gap_eV": 3.43, "magnetic_order": "none"}, "notes_on_the_results": {"notes": ["Spin–orbit coupling doesn't change the gap in r²SCAN on this structure, and so is taken not to change HSE06's."], "on_the_method": {"known_error": "In our tests on crystals other than halides to which it gave 4 to 6 eV, HSE06 missed 14 measured band gaps by 0.4 eV on average, nearly always too narrow, and 28 edges of absorption by as much, either way."}}, "run_times": {"this_property": ["HSE06 single point with band energies (44 atoms, 8 k-points, bands at 6 k-points): 63 s on 32 vCPUs (AMD EPYC).", "r²SCAN+SOC single point with band energies (44 atoms, 18 k-points, with a search for the band edges over many further k-points): 68 s on 16 vCPUs (AMD EPYC).", "Together these used 52 vCPU-minutes.", "Of these, the runs added for a study of the band edges with spin–orbit coupling (methods run: r²SCAN+SOC) used 18 vCPU-minutes.", "A calculation may also rest on runs that weren't added for it."]}}